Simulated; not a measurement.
{"formula": "CAs2O5", "space_group": "P1", "property": "second-order optical susceptibility", "method": {"name": "r²SCAN perturbation theory to third order, for the electrons at low frequency with the ions held, on the structure from r²SCAN+rVV10", "program": "The DFT code, with our own scripts for the figures over directions", "known_error": "In our tests on 17 crystals with gaps over 1.5 eV in r²SCAN, a main entry was typically 15% from the one measured with infrared light and at worst 3 times it, in NaNO₂, and small entries were far rougher."}, "notes": ["The response has local fields but no excitons, and keeps r²SCAN's own gap, which is about 4.5 eV on its k-mesh, though a mesh can miss the band edges.", "d is half of χ⁽²⁾, in Voigt's notation with x along a and y in the plane of a and b. Symmetry, and Kleinman's at low frequency, gives the entries that aren't listed, and all change sign in the inverted crystal.", "A powder's d is Kurtz and Perry's root mean square over orientations, which ignores phase matching. The largest d is a size, without its sign.", "The remaining notes are on the crystal's structure and ground state.", "The gap in r²SCAN+rVV10 is typically 20 to 30% too narrow, by our tests."], "caution": "The crystal's structure or ground state is in some doubt; see the notes after the results.", "values": {"powder_d_pm_per_V": 2.63, "largest_d_with_pump_and_harmonic_polarised_alike_pm_per_V": 5.38, "light_polarised_for_that_d": "at θ = 84° from z and φ = 131° from x", "d_pm_per_V": {"d22": -2.64, "d12": 2.08, "d31": -1.56, "d16": -1.47, "d32": 1.22, "d11": 1.22, "d13": -0.93, "d14": 0.82, "d33": 0.33, "d23": 0.05}, "refractive_indices_for_light_polarised": {"at θ = 61° from z and φ = 168° from x": 1.706, "at θ = 56° from z and φ = −80° from x": 1.803, "at θ = 48° from z and φ = 48° from x": 1.918}, "miller_ratio_pm_per_V": 0.221}, "structure": {"cell": {"a": 4.555, "b": 4.905, "c": 5.516, "alpha": 93.15, "beta": 98.22, "gamma": 112.85}, "sites": [["C", "1a", 0, 0, 0], ["As", "1a", 0.0917, 0.5848, 0.6876], ["As", "1a", 0.4907, 0.0716, 0.3781], ["O", "1a", 0.0308, 0.7403, 0.9819], ["O", "1a", 0.2173, 0.2023, 0.1733], ["O", "1a", 0.1822, 0.9291, 0.5587], ["O", "1a", 0.6793, 0.4418, 0.5317], ["O", "1a", 0.7879, 0.0506, 0.8745]], "relaxed_in": "r²SCAN+rVV10", "starting_structure": "a calculated one from the Alexandria database"}, "ground_state": {"method": "r²SCAN+rVV10", "program": "dft", "energy_above_hull_meV_per_atom": 57, "magnetic_order": "none"}, "notes_on_the_results": {"notes": ["Miller's ratio is the powder's d over the cube of the mean linear susceptibility. The run bounds its own numerical error at 0.03 pm/V in an entry of d.", "The remaining notes are on the crystal's structure and ground state.", "The crystal's relaxation moved far from the starting structure."]}, "run_times": {"this_property": ["r²SCAN DFPT Raman tensors and χ⁽²⁾ with their ground state (8 atoms, 48 k-points, 100-point k-mesh for the density and further k-points of its own for the field's response): 37 s on 16 vCPUs (Intel Xeon)."]}}